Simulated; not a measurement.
{"formula": "SrAgSF", "space_group": "P4/nmm", "property": "point defect", "of": {"defect": "Cl on S's site"}, "method": {"name": "HSE06 supercell at one k-point, with the atoms held where r²SCAN left them after a search in PBEsol, and corrected for its size", "program": "VASP 6.6.1, with our DFT code for the band gap and the permittivities, and pydefect 0.10.1 for the correction", "known_error": "Twenty donors' levels were 0.13 eV from measured ones on average, but the eight deeper than 0.1 eV were 0.3 off and the worst 1.2."}, "notes": ["Charges from +1 to −1 were calculated, in a supercell of 64 atoms whose images lie 11.5 Å apart. There, at one mean-value k-point, away from Γ, VASP relaxed eleven defect structures with PBEsol, and then, with r²SCAN, the best at each charge that the defect held. A relaxation stops, often at its first step in the second functional, once it is predicted to gain under 4 meV more in the first or 8 meV in the second, and that gain is counted. One that runs out of steps may have up to 50 meV left. The size correction (after Kumagai and Oba) uses a static permittivity of 11 to 26 by axis.", "Only the nearest neighbours are listed, so longer bonds may be left out.", "The remaining notes are on the crystal's structure and ground state.", "r²SCAN puts Cu's and Ag's filled d levels too high, so such a compound's gap is typically 0.6 to 1.1 eV too narrow, and can close."], "caution": "Some of these results are doubtful; see the notes after them.", "structure": {"origin_choice": 2, "cell": {"a": 4.066, "c": 9.117}, "sites": [["Ag", "2a", 0.75, 0.25, 0], ["Sr", "2c", 0.25, 0.25, 0.345], ["S", "2c", 0.25, 0.25, 0.8067], ["F", "2b", 0.75, 0.25, 0.5]], "relaxed_in": "r²SCAN", "starting_structure": "a calculated one from the Materials Project"}, "values": {"host_band_gap_eV": 2.32, "stable_charges": null, "transition_levels": [{"charges": "+1/-1", "above_valence_band_eV": null, "below_conduction_band_eV": null}]}, "ground_state": {"method": "r²SCAN", "program": "our DFT code", "energy_above_hull_meV_per_atom": 0, "magnetic_order": "none"}, "notes_on_the_results": {"notes": ["The perfect crystal gains by a distortion that a defect or a carrier set off in another calculation, so it is probably unstable at 0 K, and these numbers are for the undistorted form.", "VASP then ran HSE06 on two of the defect's structures and on the perfect cell, with the atoms held. Those are the states that were stable in r²SCAN or might become so, and the hybrid hasn't tested any other charge. The valence-band top is the perfect cell's highest level, moved by r²SCAN's step from its k-point to the true top, and the gap of 2.3 eV is HSE06's by our DFT code.", "As the Fermi level rises through the gap, the defect's charge seems to go from +1 to −1. (+1/−1) isn't settled: at a charge of 0, the search for a trapped electron found only one that has at most a quarter of its orbital on any one atom, and whose depth this method can't give. Whatever that state's energy, the charges +1 and −1 cross 2.12 eV above the valence-band top and 0.19 eV below the conduction-band bottom, so the donor level is at least that deep. The charge of −1 may not be stable at all, since the state at a charge of 0 may lie lower.", "Counting from the valence-band top, the study from r²SCAN's energies, in the same gap, has (+1/−1) unsettled at 2.05 eV.", "At a charge of +1, it has 4 Ag at 3.01 Å, 5 Sr at 3.16 to 4.05 Å and 4 F at 3.31 Å, where S had 4 Ag at 2.69 Å, 5 Sr at 3.19 to 4.21 Å and 4 F at 3.46 Å. At a charge of −1, it has 4 F at 2.93 Å, 5 Sr at 2.94 to 3.31 Å and 4 Ag at 3.26 to 3.29 Å, where S had 4 Ag at 2.69 Å and 4 Sr at 3.19 Å, and lies 0.9 Å off the site.", "Another form of this crystal is 3 meV per atom lower, so this one may be unstable to a distortion that this supercell can't hold."]}, "run_times": {"this_property": ["Our DFT code, r²SCAN single point (8 atoms, 64 k-points): 5 s on 4 vCPUs (AMD EPYC).", "Our DFT code, HSE06 single point (8 atoms, 64 k-points): 16 s on 16 vCPUs (AMD EPYC).", "Our DFT code, r²SCAN single point with band energies (8 atoms, 128 k-points, bands at 4 k-points): 7 s on 4 vCPUs (AMD EPYC).", "Our DFT code, r²SCAN DFPT Γ-point phonons, permittivity and Born charges with their ground state (8 atoms, 100 k-points, further k-points of its own for the field's response): 27 s on 16 vCPUs (AMD EPYC).", "Our DFT code, r²SCAN DFPT Γ-point phonons with their ground state (8 atoms, 384 k-points): 41 s on 16 vCPUs (AMD EPYC).", "pydefect, finite-size charge corrections, 15 runs: 2 to 4 s each on 4 vCPUs, summing to 42 s.", "Its runs, timed or not, include those on the perfect crystal, and the semilocal search for the defect's structures."]}}